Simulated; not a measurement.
{"formula": "Er2O2Se", "space_group": "P-3m1", "property": "band gap under pressure", "method": {"name": "r²SCAN, from cells of slightly less and more volume with the shape and atoms relaxed, at 0 K", "program": "our DFT code", "known_error": "In our tests of r²SCAN on nine mostly stiff crystals without moments, the gap's dE/d ln V was on average 1.0 eV from the measured one and its dE/dP 7 meV per GPa, though a soft crystal's error per GPa can be many times that; none of those tests used our PAW files with 4f in the core."}, "notes": ["With 4f held in the core, the band edges are those of the other electrons, and the real crystal may have a 4f level between them.", "The remaining notes are on the crystal's structure and ground state.", "Er is calculated as trivalent, with its 4f electrons held in the core, so their moment and levels are left out. Its PAW file is pslibrary's, regenerated with an added f projector that was set by agreement with VASP.", "The gap in r²SCAN is usually too narrow, but the 4f levels that are left out, above all Pr's and Tb's, can really lie inside a wide gap, and make the real one narrower still."], "values": {"gap_slope_with_pressure_meV_per_GPa": 11.9, "gap_slope_with_log_volume_eV": -1.51, "least_direct_gap_slope_with_log_volume_eV": -3.27, "hydrostatic_bulk_modulus_GPa": 127}, "structure": {"cell": {"a": 3.779, "c": 6.724}, "sites": [["Er", "2d", "1/3", "2/3", 0.2918], ["O", "2d", "1/3", "2/3", 0.6253], ["Se", "1a", 0, 0, 0]], "relaxed_in": "r²SCAN", "starting_structure": "a measured one from the Crystallography Open Database"}, "ground_state": {"method": "r²SCAN", "program": "our DFT code", "energy_above_hull_meV_per_atom": 0, "band_gap_eV": 2.55, "magnetic_order_without_4f_moments": "none"}, "notes_on_the_results": {"notes": ["With 2% less and more volume (steps of 0.02 in ln V), and the shape and atoms relaxed, the pressure changes by +2.66 and −2.43 GPa, which is a bulk modulus of 127 GPa. Each 1% of volume changes a by 0.34% and c by 0.33%.", "The r²SCAN gap changes by +28 meV when squeezed and by −33 meV when stretched, so dE/d ln V is −1.51 eV and dE/dP is 11.9 meV per GPa.", "The least direct gap changes by +62 meV when squeezed and by −69 meV when stretched, so its dE/d ln V is −3.27 eV and its dE/dP is 25.7 meV per GPa.", "The remaining notes are on the crystal's structure and ground state.", "An estimate puts this formula's other structure higher. It rests on a stored DFT result in VASP's r²SCAN, shifted by a fit to the scale of our DFT code's r²SCAN. Only the shift depends on a structure that a learned potential relaxed."]}, "run_times": {"this_property": ["Our DFT code, r²SCAN relaxation in a fixed cell, 5 runs (5 atoms, 576 k-points): from 13 s (2 steps) to 17 s (4 steps) on 4 vCPUs (AMD EPYC), summing to 80 s.", "Our DFT code, r²SCAN single point with band energies, 3 runs (5 atoms, 144 k-points): from 6 s to 7 s (both of those: bands at 52 k-points) on 4 vCPUs (AMD EPYC), summing to 20 s.", "Together these used 6.7 vCPU-minutes."]}}